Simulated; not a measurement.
{"title": "Co-reactant's ligand exchange, on α-cristobalite SiO₂(101) with 4.9 single silanols per nm²: first Mo(NMe₂)₄ binds at O–H and loses NMe₂ as HNMe₂; and in this step H₂O replaces the grafted group's NMe₂ with OH, releasing HNMe₂", "sort": "co-reactant's ligand exchange", "process": "Steps of this sort occur in a co-reactant's half-cycle of atomic layer deposition. These molecules and this surface are one of many combinations that were calculated for comparison, and need not be a working process.", "equation": "O–Mo(NMe₂)₃* + H₂O → O–Mo(NMe₂)₂(OH)* + HNMe₂", "notation": "A star marks what is bound to the surface. The atoms before a grafted atom count the surface's hydrogens that its ligands have taken, and it may be bonded to more. NMe₂ is dimethylamido.", "surface": "α-cristobalite SiO₂(101) with 4.9 single silanols per nm², carrying the product of O–H* + Mo(NMe₂)₄ → O–Mo(NMe₂)₃* + HNMe₂. Its Mo atom is bonded to one O of the face's own", "molecules": ["Mo(NMe₂)₄, tetrakis(dimethylamido)molybdenum", "H₂O, water", "HNMe₂, dimethylamine"], "series": [{"series": "on α-cristobalite SiO₂(101) with 4.9 single silanols per nm²: first M(NMe₂)₄ binds at O–H and loses NMe₂ as HNMe₂; and in this step H₂O replaces the grafted group's NMe₂ with OH, releasing HNMe₂", "what_changes": "the central atom M", "here": "Mo"}, {"series": "on α-cristobalite SiO₂(101) with 4.9 single silanols per nm²: first a precursor of Mo binds at O–H and loses NMe₂ as HNMe₂; and in this step H₂O replaces the grafted group's NMe₂ with OH, releasing HNMe₂", "what_changes": "the rest of the precursor", "here": "Mo(NMe₂)₄"}], "method": {"slab": "The slab was cut from the bulk crystal, with two sheets of tetrahedra. Its lowest layers are held at the bulk's places, and their cut bonds are capped with H. Its top was annealed with the learned potential PET-MAD-S 1.6, and r²SCAN+rVV10 then chose among several forms. The cell has r²SCAN+rVV10's own lattice constants. For this record DFT relaxed all but the 40 held atoms of the slab's 139 (MoSi₃₂C₆H₃₃N₃O₆₄), in a periodic cell of 12.86 by 12.86 Å at 99° (1.63 nm²) that is 27.5 Å high.", "dft": "Plane-wave PAW DFT in our DFT code, with a cutoff of 540 eV (around which the plane waves fade out), the Γ point alone, Gaussian smearing of 0.01 eV and a dipole correction. Each gas is one molecule in a box, at the same cutoff. Structures were converged on r²SCAN+rVV10's own forces, to 0.03 eV/Å unless a doubt says otherwise, by our optimiser, in which a learned potential only chooses the next point. Each energy is then a single point with a search for lower electronic states, magnetic ones included. The values in HSE06-D3(BJ), rev-vdW-DF2, RPBE and ωB97M-V are such single points on r²SCAN+rVV10's structures, and not those methods' own minima or saddles. RPBE has no dispersion term, so can put a state that dispersion binds, as it does a large adsorbed molecule, far too high.", "search": "Paths were searched with the potential PET-MAD (PET-MAD-S 1.6, learned from r²SCAN without spin), with D3(BJ) added. From 8 choices of reacting atoms it relaxed 213 poses with the bonds half made, tried to climb from 32 of them to saddles, and drove the bonds from 20 other starts, and found 41 paths, repeats included. The choices were of these sorts: at the grafted Mo, with the molecule's hydrogen going straight to the NMe₂; at the grafted Mo, with the molecule's proton passed on by an OH bonded to one Si. A second learned potential made 176 further searches for saddles and relaxed 200 poses of the adsorbed gas. The path that is given began as the second potential's proposal. 10 of the lowest paths were then tried in DFT. The record gives one that runs downhill from the gas if there is one, and otherwise the lowest, preferring those without side reactions. Each saddle has a negative curvature in DFT, and was followed down on both sides. A lower path, or another reaction altogether, may exist. Any barrier between the gas and the path's start wasn't searched for in DFT.", "clusters": "A value “on a cluster” is the slab's in ωB97M-V, plus the named method's less ωB97M-V's on C2H17MoN3O3Si, which is cut from each structure around the reacting atoms, with H on its 8 cut bonds. A gas is its own cluster. Those runs are our DFT code's, all-electron and scalar-relativistic, with the functionals in x2c-TZVPPall with added diffuse functions, and with no counterpoise correction. CCSD(T) is on restricted Hartree–Fock orbitals, with a frozen core and frozen natural orbitals, in x2c-TZVPPall, and MP2 adds the step to x2c-QZVPPall with diffuse functions, without extrapolating. Whatever the cluster leaves out, such as most of a molecule's binding by dispersion, stays the hybrid's. As a test of the cut, the change from r²SCAN+rVV10 to ωB97M-V in the barrier differs by 0.07 eV between cluster and slab, or 31% of that value.", "zero_point_terms": "They are harmonic, from the vibrations of 19 atoms at and around the reacting bonds, with all the others held. Each is for r²SCAN+rVV10's own states, and needn't suit a method whose value is between others.", "warnings": "The optimiser's points go through the program's interface for dynamics, which can warn of a trajectory's energy whenever the search jumps to an unrelated structure. A real change of electronic state at a given structure shows against its single point, and is then listed as a doubt."}, "known_errors": ["This sort of step missed our check against measurements. Against 4 measured apparent activation energies, of silanes with silica's OH and of water with Al–CH₃, with zero-point terms added, r²SCAN+rVV10 was off by 0.27 eV on average (31% of their mean size), and too low in 2. On the same structures the error was 0.26 eV (30%) in HSE06-D3(BJ), 0.28 eV (33%) in rev-vdW-DF2, 0.48 eV (56%) in RPBE. Of 5 differences over 0.3 eV between those cases, r²SCAN+rVV10 had the right sign in 3, and was off by 0.45 eV (55%) on average. One reference was measured in supercritical CO₂, and one is our slope through two measured rates. No barrier of a metal precursor, or on a nitride, was checked. As a rough test of energies, one molecule's ligand exchanges in r²SCAN+rVV10 released this share of a whole cycle's measured heat, which includes the film's condensation: 72% for Al₂O₃.", "In 97 random steps of this kind, searched with one potential, a second search with twice the tries found a path more than 0.1 eV lower, or one with no barrier, in 16, where barriers averaged 0.9 eV. Three slower ones hadn't ended, and neither search can find a mechanism that wasn't among its routes.", "On our structures, mostly of non-metals, VASP's single points repeated 133 of r²SCAN+rVV10's barriers to 0.008 eV on average (1% of their mean size), and 159 reaction energies to 0.012 eV (1%). A finer k-mesh moved such values by under 0.01 eV on average (under 1%), and by 0.17 eV at most.", "Energies are electronic ones, extrapolated to no smearing, with no zero-point, thermal or entropy terms and no spin–orbit coupling. They hold for this slab and coverage, and the slab's size wasn't varied for this case."], "doubts": ["Some of these results are doubtful; see the notes after them."], "reacting_bonds": {"site_and_mechanism": "at the grafted Mo, with the molecule's proton passed on by an OH bonded to one Si", "bonds_to_form": ["Mo112–O140", "H141–O106", "H109–N132"], "bonds_to_break": ["O140–H141", "O106–H109"], "bonds_free_to_break_or_stay": ["Mo112–N132"]}, "outcome": "One saddle was found on the path. The path's largest rise is from the path's end to the products apart.", "values": [{"quantity": "barrier", "definition": "The energy of the saddle less that of the adsorbed complex. The path itself starts 0.16 eV above the latter, and no barrier between those two was calculated.", "eV": {"r²SCAN+rVV10": 0.21, "CCSD(T) on a cluster": 0.26, "HSE06-D3(BJ)": 0.35, "rev-vdW-DF2": 0.31, "RPBE": 0.55, "ωB97M-V": 0.24}, "agreement": "The slab's 4 methods with dispersion span 0.14 eV, or 67% of r²SCAN+rVV10's value.", "zero_point_term_to_add_eV": {"r²SCAN+rVV10": -0.04}}, {"quantity": "saddle's energy from the gas", "definition": "The energy of the saddle less that of the reactants apart. It's negative where the saddle lies below the gas's level.", "eV": {"r²SCAN+rVV10": -0.46, "CCSD(T) on a cluster": -0.32, "HSE06-D3(BJ)": -0.27, "rev-vdW-DF2": -0.3, "RPBE": 0.34, "ωB97M-V": -0.34}, "agreement": "The slab's 4 methods with dispersion agree on the sign, and span 0.19 eV, or 41% of r²SCAN+rVV10's value. RPBE, without dispersion, has the opposite sign to r²SCAN+rVV10.", "zero_point_term_to_add_eV": {"r²SCAN+rVV10": 0.09}}, {"quantity": "reverse barrier", "definition": "The energy of the saddle less that of the path's end.", "eV": {"r²SCAN+rVV10": 0.36, "CCSD(T) on a cluster": 0.45, "HSE06-D3(BJ)": 0.39, "rev-vdW-DF2": 0.36, "RPBE": 0.41, "ωB97M-V": 0.44}, "agreement": "The slab's 4 methods with dispersion span 0.08 eV, or 22% of r²SCAN+rVV10's value.", "zero_point_term_to_add_eV": {"r²SCAN+rVV10": -0.11}}, {"quantity": "largest rise", "definition": "Each method's own largest rise from one state to a later one, between the reactants and the products, among the states that it calculated. In r²SCAN+rVV10 it's from the path's end to the products apart.", "eV": {"r²SCAN+rVV10": 0.92, "CCSD(T) on a cluster": 1.04, "HSE06-D3(BJ)": 0.86, "rev-vdW-DF2": 0.84, "RPBE": 0.55, "ωB97M-V": 0.95}, "agreement": "The slab's 4 methods with dispersion span 0.11 eV, or 12% of r²SCAN+rVV10's value.", "zero_point_term_to_add_eV": {"r²SCAN+rVV10": -0.1}}, {"quantity": "adsorption energy", "definition": "The energy of the adsorbed complex less that of the reactants apart. It's negative where the gas binds, before it reacts. Only places near the reacting sites were searched.", "eV": {"r²SCAN+rVV10": -0.67, "CCSD(T) on a cluster": -0.58, "HSE06-D3(BJ)": -0.61, "rev-vdW-DF2": -0.6, "RPBE": -0.21, "ωB97M-V": -0.58}, "agreement": "The slab's 4 methods with dispersion agree on the sign, and span 0.09 eV, or 13% of r²SCAN+rVV10's value. RPBE, without dispersion, has the same sign as r²SCAN+rVV10.", "zero_point_term_to_add_eV": {"r²SCAN+rVV10": 0.12}}, {"quantity": "reaction energy", "definition": "The energy of the products apart less that of the reactants apart. It's negative where the step releases energy. The surface after was relaxed from this path's end, and may not be in its lowest form.", "eV": {"r²SCAN+rVV10": 0.1, "CCSD(T) on a cluster": 0.27, "HSE06-D3(BJ)": 0.2, "rev-vdW-DF2": 0.18, "RPBE": -0.11, "ωB97M-V": 0.16}, "agreement": "The slab's 4 methods with dispersion agree on the sign, and span 0.10 eV. RPBE, without dispersion, has the opposite sign to r²SCAN+rVV10.", "zero_point_term_to_add_eV": {"r²SCAN+rVV10": 0.1}}, {"quantity": "reaction energy to the lowest product found", "definition": "The same equation's energy, to the lowest product of a separate search over sites and conformers, which a learned potential proposed and DFT relaxed. No path to that product was calculated. This case's series take this value. Its route or site, before it relaxed: at the grafted Mo, with the molecule's proton passed on by an OH bonded to one Si. In it O106 is bonded to H141 and Si82; Mo112 is bonded to N114, N132, O98 and O140; O140 is bonded to H142 and Mo112; H141 is bonded to O106.", "eV": {"r²SCAN+rVV10": -0.33, "HSE06-D3(BJ)": -0.25, "rev-vdW-DF2": -0.21, "RPBE": -0.39, "ωB97M-V": -0.39}, "agreement": "The slab's 4 methods with dispersion agree on the sign, and span 0.18 eV, or 55% of r²SCAN+rVV10's value. RPBE, without dispersion, has the same sign as r²SCAN+rVV10."}, {"quantity": "reaction energy before anything leaves", "definition": "The energy of the path's end less that of the reactants apart.", "eV": {"r²SCAN+rVV10": -0.83, "CCSD(T) on a cluster": -0.77, "HSE06-D3(BJ)": -0.66, "rev-vdW-DF2": -0.66, "RPBE": -0.07, "ωB97M-V": -0.78}, "agreement": "The slab's 4 methods with dispersion agree on the sign, and span 0.17 eV, or 20% of r²SCAN+rVV10's value. RPBE, without dispersion, has the same sign as r²SCAN+rVV10.", "zero_point_term_to_add_eV": {"r²SCAN+rVV10": 0.2}}, {"quantity": "desorption energy of what leaves", "definition": "The energy of the products apart less that of the path's end. It includes the surface's relaxation afterwards, and no barrier to it was searched for.", "eV": {"r²SCAN+rVV10": 0.92, "CCSD(T) on a cluster": 1.04, "HSE06-D3(BJ)": 0.86, "rev-vdW-DF2": 0.84, "RPBE": -0.04, "ωB97M-V": 0.95}, "agreement": "The slab's 4 methods with dispersion agree on the sign, and span 0.11 eV, or 12% of r²SCAN+rVV10's value. RPBE, without dispersion, has the opposite sign to r²SCAN+rVV10.", "zero_point_term_to_add_eV": {"r²SCAN+rVV10": -0.1}}], "rate_constants": {"about": "log₁₀ of rates in s⁻¹ over one saddle at one site, by harmonic transition-state theory. Each takes its method's energies, and r²SCAN+rVV10's quantum vibrations of the atoms that the zero-point terms cover, with those under 50 cm⁻¹ raised to that. The spread is that of the methods with dispersion. It isn't the whole error, since tunnelling, other paths, anharmonic motion and the other atoms' entropy are left out. None is given where a barrier is too low for the theory, or from a molecule that the method binds by under 3kT. They haven't been checked against measurements, and aren't rates of growth or etching.", "tables": [{"of": "From the gas over the saddle. It's for a free site and an ideal gas at 1 Torr, and holds while adsorbed molecules mostly desorb again. None is given where they would mostly fill the site. The products lie above this saddle, so the whole step can be far slower.", "rates": [{"celsius": 100, "log10_per_second": {"r²SCAN+rVV10": null, "CCSD(T) on a cluster": 4.8, "HSE06-D3(BJ)": 4.1, "rev-vdW-DF2": 4.5, "RPBE": -4.1, "ωB97M-V": null}}, {"celsius": 200, "log10_per_second": {"r²SCAN+rVV10": null, "CCSD(T) on a cluster": 4.0, "HSE06-D3(BJ)": 3.4, "rev-vdW-DF2": 3.8, "RPBE": -3.0, "ωB97M-V": 4.3}}, {"celsius": 300, "log10_per_second": {"r²SCAN+rVV10": 4.7, "CCSD(T) on a cluster": 3.5, "HSE06-D3(BJ)": 3.0, "rev-vdW-DF2": 3.3, "RPBE": -2.3, "ωB97M-V": 3.7}, "spread_in_decades": 1.7}, {"celsius": 400, "log10_per_second": {"r²SCAN+rVV10": 4.2, "CCSD(T) on a cluster": 3.1, "HSE06-D3(BJ)": 2.7, "rev-vdW-DF2": 3.0, "RPBE": -1.8, "ωB97M-V": 3.3}, "spread_in_decades": 1.5}]}, {"of": "From the adsorbed complex over the saddle. The molecule can desorb instead, so this doesn't rank gases by how readily they react. The products lie above this saddle, so the whole step can be far slower.", "rates": [{"celsius": 100, "log10_per_second": {"r²SCAN+rVV10": 9.6, "CCSD(T) on a cluster": 8.9, "HSE06-D3(BJ)": 7.8, "rev-vdW-DF2": 8.3, "RPBE": null, "ωB97M-V": 9.2}, "spread_in_decades": 1.8}, {"celsius": 200, "log10_per_second": {"r²SCAN+rVV10": 10.1, "CCSD(T) on a cluster": 9.5, "HSE06-D3(BJ)": 8.6, "rev-vdW-DF2": 9.0, "RPBE": null, "ωB97M-V": 9.7}, "spread_in_decades": 1.5}, {"celsius": 300, "log10_per_second": {"r²SCAN+rVV10": 10.3, "CCSD(T) on a cluster": 9.9, "HSE06-D3(BJ)": 9.1, "rev-vdW-DF2": 9.5, "RPBE": null, "ωB97M-V": 10.1}, "spread_in_decades": 1.2}, {"celsius": 400, "log10_per_second": {"r²SCAN+rVV10": 10.5, "CCSD(T) on a cluster": 10.1, "HSE06-D3(BJ)": 9.5, "rev-vdW-DF2": 9.8, "RPBE": null, "ωB97M-V": 10.3}, "spread_in_decades": 1.0}]}, {"of": "Backwards from the path's end over the saddle. The molecule can desorb instead, so this doesn't rank gases by how readily they react.", "rates": [{"celsius": 100, "log10_per_second": {"r²SCAN+rVV10": 9.1, "CCSD(T) on a cluster": 8.0, "HSE06-D3(BJ)": 8.8, "rev-vdW-DF2": 9.2, "RPBE": null, "ωB97M-V": 8.1}, "spread_in_decades": 1.2}, {"celsius": 200, "log10_per_second": {"r²SCAN+rVV10": 9.9, "CCSD(T) on a cluster": 9.0, "HSE06-D3(BJ)": 9.6, "rev-vdW-DF2": 10.0, "RPBE": null, "ωB97M-V": 9.1}, "spread_in_decades": 1.0}, {"celsius": 300, "log10_per_second": {"r²SCAN+rVV10": 10.5, "CCSD(T) on a cluster": 9.7, "HSE06-D3(BJ)": 10.2, "rev-vdW-DF2": 10.5, "RPBE": null, "ωB97M-V": 9.8}, "spread_in_decades": 0.8}, {"celsius": 400, "log10_per_second": {"r²SCAN+rVV10": 10.8, "CCSD(T) on a cluster": 10.2, "HSE06-D3(BJ)": 10.6, "rev-vdW-DF2": 10.9, "RPBE": null, "ωB97M-V": 10.3}, "spread_in_decades": 0.7}]}]}, "states": {"about": "All of these are r²SCAN+rVV10's, unless a key names another method. An atom's number is its place in the cell, and a bonded neighbour is any atom within about 1.3 times the sum of the covalent radii, which at a saddle can be a mere contact. Energies count from the surface before the step, with any arriving gas far away. An imaginary wavenumber is from DFT's curvature along a direction that the optimiser's model gave, so its size is a lower limit. Stiff vibrations are the harmonic ones above 1300 cm⁻¹, of the atoms around the reacting bonds alone. A slab's gap and edges are those of the whole thin slab at its k-points, surface states and underside included, so they aren't the material's own. Where a molecule has no bound empty level, its LUMO is a state of its box. The dipole is the whole cell's, and is positive where its positive end is on top.", "in_order": [{"state": "the surface before the step", "is": "a minimum", "lengths_Å": {"H109–N132": 1.76, "O106–H109": 1.0, "Mo112–N132": 1.96}, "bonded_neighbours_Å": {"O106": "H109 1.00, Si82 1.61", "H109": "O106 1.00", "Mo112": "N123 1.90, N114 1.93, N132 1.96, O98 1.93", "N132": "C131 1.46, C133 1.47, Mo112 1.96"}, "bader_charges_e": {"O106": -1.51, "H109": 0.64, "Mo112": 1.92, "N132": -1.15}, "gap_eV": {"r²SCAN+rVV10": 1.62, "HSE06-D3(BJ)": 2.92}, "band_edges_from_the_vacuum_eV": {"r²SCAN+rVV10": {"highest_filled": -3.18, "lowest_empty": -1.56}, "HSE06-D3(BJ)": {"highest_filled": -4.09, "lowest_empty": -1.17}}, "dipole_e_Å": 0.56}, {"state": "the arriving gas", "is": "a molecule of H₂O", "lengths_Å": {"O140–H141": 0.96}, "stiff_vibrations_per_cm": [1642, 3811, 3913], "bonded_neighbours_Å": {"O140": "H141 0.96, H142 0.96", "H141": "O140 0.96"}, "bader_charges_e": {"O140": -1.13, "H141": 0.57}, "homo_lumo_gap_eV": {"r²SCAN+rVV10": 7.22, "HSE06-D3(BJ)": 7.97}}, {"state": "the adsorbed complex", "is": "a minimum off the path, the lowest that was found with the gas whole, which may lie at another site", "energy_eV": -0.67, "lengths_Å": {"O140–H141": 0.97, "O140–H101": 1.67, "H142–O107": 1.87}, "bonded_neighbours_Å": {"H101": "O97 0.99", "O107": "H110 0.97, Si83 1.64", "O140": "H141 0.97, H142 0.97", "H141": "O140 0.97", "H142": "O140 0.97"}, "bader_charges_e": {"H101": 0.66, "O107": -1.45, "O140": -1.21, "H141": 0.6, "H142": 0.62, "sum over the atoms from the gas": 0.01}, "gap_eV": {"r²SCAN+rVV10": 1.62, "HSE06-D3(BJ)": 2.91}, "dipole_e_Å": 0.52}, {"state": "the path's start", "is": "a minimum", "energy_eV": -0.52, "lengths_Å": {"Mo112–O140": 2.63, "H141–O106": 1.78, "H109–N132": 2.22, "O140–H141": 0.98, "O106–H109": 0.97, "Mo112–N132": 1.95}}, {"state": "the saddle", "is": "a saddle", "energy_eV": -0.46, "lengths_Å": {"Mo112–O140": 2.43, "H141–O106": 1.62, "H109–N132": 1.45, "O140–H141": 1.0, "O106–H109": 1.1, "Mo112–N132": 2.07}, "angles_deg": {"H141–O140–Mo112": 100, "N132–Mo112–O140": 78, "O140–H141–O106": 165, "H109–O106–H141": 81, "O106–H109–N132": 161, "Mo112–N132–H109": 103}, "imaginary_wavenumber_per_cm": 300, "bonded_neighbours_Å": {"O106": "H109 1.10, Si82 1.60", "H109": "O106 1.10", "Mo112": "O98 1.93, O140 2.43, N123 1.93, N114 1.93, N132 2.07", "N132": "C133 1.46, C131 1.47, Mo112 2.07", "O140": "H142 0.97, H141 1.00, Mo112 2.43", "H141": "O140 1.00"}, "bader_charges_e": {"O106": -1.52, "H109": 0.6, "Mo112": 1.96, "N132": -1.14, "O140": -1.24, "H141": 0.64}, "gap_eV": {"r²SCAN+rVV10": 1.35, "HSE06-D3(BJ)": 2.68}, "dipole_e_Å": 0.63}, {"state": "the path's end", "is": "a minimum", "energy_eV": -0.83, "lengths_Å": {"Mo112–O140": 2.23, "H141–O106": 1.06, "H109–N132": 1.03, "O140–H141": 1.41, "O106–H109": 1.84, "Mo112–N132": 2.19}, "bonded_neighbours_Å": {"O106": "H141 1.06, Si82 1.60", "H109": "N132 1.03", "Mo112": "O98 1.91, O140 2.23, N123 1.92, N114 1.95, N132 2.19", "N132": "H109 1.03, C133 1.47, C131 1.48, Mo112 2.19", "O140": "H142 0.96, Mo112 2.23", "H141": "O106 1.06"}, "bader_charges_e": {"O106": -1.53, "H109": 0.46, "Mo112": 1.99, "N132": -1.1, "O140": -1.25, "H141": 0.64}, "gap_eV": {"r²SCAN+rVV10": 1.39, "HSE06-D3(BJ)": 2.71}, "dipole_e_Å": 0.9}, {"state": "the surface after the step", "is": "a minimum", "lengths_Å": {"Mo112–O140": 1.94, "H141–O106": 0.97, "O140–H141": 1.88}, "stiff_vibrations_per_cm": [3509, 3561], "bonded_neighbours_Å": {"O106": "H141 0.97, Si82 1.61", "Mo112": "N123 1.90, N114 1.90, O98 1.92, O140 1.94", "O140": "H142 0.98, Mo112 1.94", "H141": "O106 0.97"}, "bader_charges_e": {"O106": -1.48, "Mo112": 1.95, "O140": -1.17, "H141": 0.64}, "gap_eV": {"r²SCAN+rVV10": 1.57, "HSE06-D3(BJ)": 2.88}, "band_edges_from_the_vacuum_eV": {"r²SCAN+rVV10": {"highest_filled": -3.66, "lowest_empty": -2.09}, "HSE06-D3(BJ)": {"highest_filled": -4.53, "lowest_empty": -1.66}}, "dipole_e_Å": 0.54}, {"state": "the leaving gas", "is": "a molecule of C₂H₇N", "lengths_Å": {"H109–N132": 1.01}, "bonded_neighbours_Å": {"H109": "N132 1.01", "N132": "H109 1.01, C131 1.45, C133 1.45"}, "bader_charges_e": {"H109": 0.34, "N132": -1.03}, "homo_lumo_gap_eV": {"r²SCAN+rVV10": 5.15, "HSE06-D3(BJ)": 5.6}}]}, "structures": {"about": "Positions in Å of the reacting groups and the atoms that hold them, with the vacuum along +z. The slab is periodic in its plane, so two bonded atoms may be printed a cell apart. The minima and saddles are r²SCAN+rVV10's.", "the path's start": "Si82 3.43 2.73 12.77; O98 3.38 -1.31 13.77; O106 3.21 2.10 14.26; H109 3.91 1.56 14.67; Mo112 3.53 -1.37 15.73; N114 4.98 -2.63 15.95; N123 2.38 -2.02 17.14; C131 3.20 1.21 17.26; N132 4.09 0.33 16.50; C133 5.47 0.78 16.66; H134 2.18 0.84 17.22; H135 3.22 2.24 16.88; H136 3.52 1.24 18.31; H137 5.80 0.69 17.71; H138 5.57 1.85 16.40; H139 6.14 0.21 16.03; O140 1.47 0.13 15.09; H141 2.01 0.90 14.81; H142 1.37 -0.36 14.26", "the saddle": "Si82 3.43 2.72 12.84; O98 3.48 -1.37 13.78; O106 3.18 2.11 14.29; H109 3.75 1.50 15.02; Mo112 3.45 -1.17 15.70; N114 4.85 -2.42 16.15; N123 2.28 -1.74 17.12; C131 3.22 1.47 17.15; N132 4.07 0.73 16.20; C133 5.48 1.03 16.50; H134 2.17 1.29 16.95; H135 3.42 2.55 17.09; H136 3.43 1.15 18.18; H137 5.75 0.74 17.52; H138 5.65 2.11 16.41; H139 6.13 0.52 15.80; O140 1.57 0.18 14.97; H141 2.06 0.98 14.63; H142 1.32 -0.29 14.16", "the path's end": "Si82 3.43 2.77 12.83; O98 3.53 -1.50 13.81; O106 3.29 2.16 14.30; H109 3.84 1.23 15.79; Mo112 3.14 -1.26 15.67; N114 4.36 -2.68 16.22; N123 1.71 -1.93 16.76; C131 2.87 1.12 17.56; N132 3.86 0.59 16.60; C133 5.22 0.67 17.16; H134 1.89 1.15 17.08; H135 3.15 2.13 17.87; H136 2.83 0.48 18.43; H137 5.29 0.02 18.03; H138 5.44 1.70 17.46; H139 5.94 0.36 16.41; O140 1.77 0.30 14.85; H141 2.58 1.38 14.44; H142 1.49 -0.13 14.03"}, "notes_on_the_results": {"doubts": ["The single point of the lowest product has a force of 0.19 eV/Å, where the run that made its structure had 0.03.", "Another proposed path, which might be lower, came to nothing in DFT. Its hardest step came after the ligand was freed.", "The single point of the path's end has a force of 0.13 eV/Å, where the run that made its structure had 0.03."]}, "run_times": ["search for the lowest product with the learned potential PET-MAD and D3(BJ), 2 runs (142 to 149 atoms): 558 to 895 s each on 16 vCPUs (AMD EPYC, Intel Xeon).", "first guesses at the step's saddles with the learned potential PET-MAD and D3(BJ), 2 runs (142 to 149 atoms): 759 to 888 s each on 16 vCPUs (AMD EPYC).", "relaxations with a learned potential, and not DFT, 3 runs (132 to 142 atoms): 39 to 58 s each on one shared H100.", "checks of the proposed structures with the learned potential PET-MAD and D3(BJ), 3 runs (142 to 149 atoms): 99 to 756 s each on 8 vCPUs (AMD EPYC, Intel Xeon).", "r²SCAN+rVV10 relaxation in our DFT code, with the learned potential PET-MAD choosing the steps, 18 runs (112 to 142 atoms): 32 to 412 s each on 16 vCPUs (AMD EPYC, Intel Xeon).", "r²SCAN+rVV10 single point in our DFT code, with a search for lower electronic states, 21 runs (112 to 142 atoms): 43 to 2,021 s each on 16 vCPUs (AMD EPYC, Intel Xeon, Intel Xeon 6975P-C).", "r²SCAN+rVV10 relaxation of a molecule in our DFT code, with the learned potential PET-MAD choosing the steps (37 atoms): 210 s on 16 vCPUs (Intel Xeon).", "r²SCAN+rVV10 single point of a molecule in our DFT code, with a search for lower electronic states (37 atoms): 147 s on 16 vCPUs (AMD EPYC).", "search for the step's paths with the learned potential PET-MAD and D3(BJ) (142 atoms): 7,225 s on 16 vCPUs (AMD EPYC).", "searches for saddles and their ends with a learned potential, and not DFT, 3 runs (142 atoms): 36 to 379 s each on one shared H100.", "turning groups about their bonds, with no energies: 5 s on 4 vCPUs (AMD EPYC).", "r²SCAN+rVV10 relaxation of a molecule in our DFT code, with the learned potential PET-MAD choosing the steps, 3 runs (3 to 10 atoms): 12 to 56 s each on 8 vCPUs (AMD EPYC, Intel Xeon).", "r²SCAN+rVV10 single point of a molecule in our DFT code, with a search for lower electronic states, 3 runs (3 to 10 atoms): 15 to 79 s each on 8 vCPUs (AMD EPYC, Intel Xeon).", "r²SCAN+rVV10 search for saddles and their ends in our DFT code, with the learned potential PET-MAD choosing the steps (142 atoms): 15,199 s on 16 vCPUs (Intel Xeon).", "rev-vdW-DF2 single point in our DFT code, with a search for lower electronic states, 2 runs (132 to 139 atoms): 271 s each on 16 vCPUs (AMD EPYC, Intel Xeon).", "RPBE single point in our DFT code, with a search for lower electronic states, 2 runs (132 to 139 atoms): 186 to 237 s each on 16 vCPUs (AMD EPYC, Intel Xeon).", "HSE06-D3(BJ) single point in our DFT code, with a search for lower electronic states, 2 runs (132 to 139 atoms): 50 to 60 s each on one H100.", "ωB97M-V single point in our DFT code, with a search for lower electronic states, 2 runs (132 to 139 atoms): 106 to 131 s each on one H100.", "rev-vdW-DF2 single point of a molecule in our DFT code, with a search for lower electronic states, 2 runs (3 to 10 atoms): 11 to 57 s each on 8 vCPUs (AMD EPYC).", "RPBE single point of a molecule in our DFT code, with a search for lower electronic states, 2 runs (3 to 10 atoms): 6 to 34 s each on 8 vCPUs (AMD EPYC).", "HSE06-D3(BJ) single point of a molecule in our DFT code, with a search for lower electronic states, 2 runs (3 to 10 atoms): 12 to 75 s each on 8 vCPUs (AMD EPYC).", "ωB97M-V single point of a molecule in our DFT code, with a search for lower electronic states, 2 runs (3 to 10 atoms): 34 to 75 s each on 8 vCPUs (AMD EPYC).", "rev-vdW-DF2 single points on 4 structures in our DFT code, with a search for lower electronic states (142 atoms): 874 s on 16 vCPUs (AMD EPYC).", "RPBE single points on 4 structures in our DFT code, with a search for lower electronic states (142 atoms): 722 s on 16 vCPUs (AMD EPYC).", "HSE06-D3(BJ) single points on 4 structures in our DFT code, with a search for lower electronic states (142 atoms): 153 s on one H100.", "ωB97M-V single points on 4 structures in our DFT code, with a search for lower electronic states (142 atoms): 373 s on one H100.", "r²SCAN+rVV10 force constants by finite differences in our DFT code, 5 runs (132 to 142 atoms): 448 to 2,025 s each on 16 vCPUs (AMD EPYC, Intel Xeon).", "r²SCAN+rVV10 force constants by finite differences in our DFT code, 2 runs (3 to 10 atoms): 35 to 550 s each on 8 vCPUs (AMD EPYC).", "single points of a molecule or a capped cluster in HSE06-D3(BJ), ωB97M-V, r²SCAN+rVV10, in a triple-zeta basis, in our DFT code, 7 runs (3 to 27 atoms): 4 to 200 s each on 8 vCPUs (AMD EPYC, Intel Xeon).", "CCSD(T) of a molecule or a capped cluster in a triple-zeta basis, with MP2 in a quadruple-zeta one, in our DFT code, 4 runs (24 to 27 atoms): 239 to 1,368 s each on 32 vCPUs (AMD EPYC, Intel Xeon).", "CCSD(T) of a molecule or a capped cluster in a triple-zeta basis, with MP2 in a quadruple-zeta one, in our DFT code, 2 runs (3 to 10 atoms): 4 to 25 s each on 8 vCPUs (AMD EPYC, Intel Xeon).", "CCSD(T) of a molecule or a capped cluster in a triple-zeta basis, with MP2 in a quadruple-zeta one, in our DFT code (17 atoms): 563 s on 16 vCPUs (Intel Xeon)."]}